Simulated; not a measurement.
{"formula": "SrLaCuSi3", "space_group": "Fmmm", "property": "electric field gradients and quadrupole couplings", "method": {"name": "r²SCAN", "program": "dft", "known_error": "In our tests on 74 crystals, 83 quadrupole couplings of various elements lay typically 10% from the measured ones, and within 25% four times in five, though small ones can be far off."}, "notes": ["The gradients are for atoms at rest. Vzz is the tensor's principal value of largest size. A coupling is the size of eQVzz/h, for the isotope's tabulated quadrupole moment Q (Stone, IAEA, INDC(NDS)-0833, 2021). A site's number counts its element's sites in the structure's order."], "caution": "Some of these results are doubtful; see the notes after them.", "values": {"sites": {"Sr": {"Vzz_1e21_V_per_m2": -1.24, "asymmetry": 0.63, "isotope": "87Sr", "quadrupole_coupling_size_MHz": 9.15, "highest_NQR_line_MHz": 1.47}, "La": {"Vzz_1e21_V_per_m2": 1.75, "asymmetry": 0.45, "isotope": "139La", "quadrupole_coupling_size_MHz": 8.7, "highest_NQR_line_MHz": 1.83}, "Cu": {"Vzz_1e21_V_per_m2": 2.81, "asymmetry": 0.19, "Vzz_axis": "along b", "isotope": "63Cu", "quadrupole_coupling_size_MHz": 15.0, "highest_NQR_line_MHz": 7.53}, "Si1": {"Vzz_1e21_V_per_m2": 2.27, "asymmetry": 0.32}, "Si2": {"Vzz_1e21_V_per_m2": 2.58, "asymmetry": 0.23}}}, "structure": {"cell": {"a": 8.2, "b": 9.099, "c": 14.149}, "sites": [["Sr", "8h", 0, 0.2458, 0], ["La", "8f", 0.25, 0.25, 0.25], ["Cu", "8i", 0, 0, 0.334], ["Si", "8i", 0, 0, 0.1705], ["Si", "16n", 0.2459, 0, 0.4143]], "relaxed_in": "r²SCAN", "starting_structure": "a calculated one from the Open Quantum Materials Database"}, "ground_state": {"method": "r²SCAN", "program": "dft", "energy_above_hull_meV_per_atom": 27, "magnetic_order": "none"}, "notes_on_the_results": {"notes": ["By Löwdin's projections, Cu's d orbitals hold 9.69 electrons, and dxy + dx²−y² − (dxz + dyz)/2 − dz² is −0.06, with z along the axis of Vzz. These counts move charge from anions to cations, so they compare only between sites with like neighbours, and to about 0.03 electron. A positive imbalance makes Vzz more positive, but uneven p orbitals, which aren't counted, often outweigh it.", "At Sr, La, Si1 and Si2, a coarser mesh of k-points may change the gradient by up to a quarter, or by 0.04 × 10²¹ V/m² where it is small.", "The remaining notes are on the crystal's structure and ground state.", "Another structure of this formula, one from OQMD in space group Fmmm too but with its atoms arranged differently, lies 16 meV per atom below the crystal."]}, "run_times": {"this_property": ["r²SCAN single point with electric field gradients, 2 runs (12 atoms): 11 s (360 k-points) and 12 s (720 k-points) on 16 vCPUs (AMD EPYC).", "r²SCAN single point (12 atoms, 360 k-points): 11 s on 16 vCPUs (AMD EPYC).", "Together these used 9.1 vCPU-minutes."]}}